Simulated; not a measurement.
{"title": "Diffusion of Cr through hexagonal VN, by V vacancies", "series": ["Cr in conducting nitrides, on a metal's site", "Guests in hexagonal VN, on the V site"], "method": "Plane-wave PAW DFT in our DFT code, in a neutral periodic cell of the ideal crystal, of fixed size, at 0 K, with no zero-point energy or spin–orbit coupling. The learned potential PET-OMat-S 1.0 proposed starting structures, and gives none of the values. r²SCAN relaxed them with quicker settings: a 2×2×2 k-mesh, a smearing of 0.2 eV, coarser grids, larger cores for a host's late metals, and plane waves that fade out around 390 eV. r²SCAN's energies are single points at those structures, on a 6×6×6 mesh (interpolated from a coarser one) with that cutoff at 510 eV and a search for lower electronic and magnetic states, and are extrapolated from a smearing of 0.1 eV to none. PBEsol, RPBE and optB86b-vdW gave single points on the coarse mesh, with spin only where r²SCAN has moments and with those structures stretched to each one's own lattice, and take r²SCAN's correction for the mesh.", "search": "The potential found 8 forms and tried 34 paths between them. r²SCAN then made 9 relaxations, screened the saddles that could matter by single points, and made 6 climbing-image elastic bands, from bent starts. No saddle's vibrations were calculated. The search allows one vacancy, within 4.8 Å of the guest, and at most one host atom on a wrong site, so it leaves out clusters of vacancies. This is diffusion through the perfect lattice, while in a real film grain boundaries are often much faster.", "definitions": "The migration barrier is the highest saddle of the lowest path found on which the guest can travel without end, over the defect's lowest form. The pair has to travel as a whole, so the vacancy must also get round the guest, or leave it and come back. A binding energy is positive where the two attract. The activation energies are the highest saddle over the lone guest on its site, with and without the cost of making the vacancy, and hold at low temperature while few guests are paired. But where a vacancy costs less than the binding energy, most guests on these sites are paired in equilibrium, so the one with equilibrium vacancies counts from the pair, and equals the migration barrier. Clusters aren't allowed for. A guest that prefers another sort of site has to pay that difference too. A removed host atom goes to a reservoir at either of two limits. Each is where the host meets that pure element (body-centred cubic V; N₂ gas) or, if that comes first, where the other element's vacancies cost nothing. Each method has its own limits, which are named as in r²SCAN. These are outer bounds, which ignore antisites, the host's other compounds and any that the guest would form. A relaxation volume is by how much the defect would swell the crystal at a fixed shape (which the bulk modulus also assumes), and directions are on the conventional cell's three axes.", "known_errors": "Against measurements, the main method's activation energies with equilibrium vacancies, taken at a pure element's chemical potential or midway between the two and not at these records' narrower limits, were 51% off on average (2.25 eV, and at worst 101% too high, for Mo in MoSi₂) for 10 cases in TiC, ZrC, NbC, NiAl, MoSi₂, TiSi₂, CoSi₂ and TiN, and 9 were too high. That misses our mark for the values. The other functionals erred alike. The cell's size and the search's limits explain a part. The rest, which wasn't tested, is probably that real samples are off stoichiometry, and diffuse by clusters of defects or along boundaries. So diffusion in a real film may be many decades faster. The barrier wasn't checked apart from the other terms. In tests, a final mesh 1.6 times as dense moved 9 barriers by 0.01 eV on average (0.4% of their size, and 0.03 eV at most), and 21 vacancies' formation energies by 0.03 eV on average (1.4% of their size, and 0.13 eV at most). Cells of twice the size moved 14 barriers by 0.09 eV on average (3.0% of their size, and 0.39 eV at most), and 12 vacancies' formation energies by 0.07 eV on average (2.3% of their size, and 0.29 eV at most). VASP in our DFT code's place moved 7 barriers by 0.01 eV on average (0.3% of their size, and 0.02 eV at most), and 4 vacancies' formation energies by 0.01 eV on average (0.3% of their size, and 0.02 eV at most). The search can miss a lower path or form. Of 53 routes that a test searched again, twice as hard and with other potentials, 4 ended with a saddle or a resting form over 0.1 eV lower, and 2 with one that much higher, by up to 23% of the barrier. Binding energies are less sure in proportion. The denser mesh moved 7 of them by 0.03 eV on average (9% of their size, and 0.06 eV at most), and the larger cells moved 10 by 0.04 eV (10%, and 0.14 eV at most).", "host": {"name": "hexagonal VN", "structure": "WC type", "space_group": "P-6m2 (187)", "r²SCAN lattice constants, Å": [2.728, 2.728, 2.633], "r²SCAN bulk modulus, GPa": 359, "supercell": "128 sites, at least 10.53 Å from their images", "formation energy, eV per atom": {"r²SCAN": -1.35, "PBEsol": -1.38, "RPBE": -0.97, "optB86b-vdW": -1.37}, "r²SCAN mean Bader charges, e": {"V": 1.49, "N": -1.49}, "r²SCAN chemical potentials, in eV from the pure elements'": {"V-rich": {"V": 0.0, "N": -2.71}, "N-rich": {"V": -2.71, "N": 0.0}}}, "values": {"migration barrier, eV": {"r²SCAN": 2.5, "PBEsol": 2.9, "RPBE": 2.6, "optB86b-vdW": 2.78}, "vacancy's formation energy, eV": {"against pure V": {"r²SCAN": 4.66, "PBEsol": 4.79, "RPBE": 4.03, "optB86b-vdW": 4.69}, "V-rich": {"r²SCAN": 4.66, "PBEsol": 4.79, "RPBE": 4.03, "optB86b-vdW": 4.69}, "N-rich": {"r²SCAN": 1.95, "PBEsol": 2.03, "RPBE": 2.08, "optB86b-vdW": 1.96}}, "activation energy with equilibrium vacancies, eV": {"V-rich": {"r²SCAN": 7.12, "PBEsol": 7.65, "RPBE": 6.59, "optB86b-vdW": 7.43}, "N-rich": {"r²SCAN": 4.41, "PBEsol": 4.89, "RPBE": 4.65, "optB86b-vdW": 4.7}}, "binding energy of the lowest pair, eV": {"r²SCAN": 0.03, "PBEsol": 0.04, "RPBE": 0.04, "optB86b-vdW": 0.04}, "activation energy at a fixed concentration of vacancies, eV": {"r²SCAN": 2.46, "PBEsol": 2.86, "RPBE": 2.56, "optB86b-vdW": 2.74}, "r²SCAN binding energy of a pair 4.72 Å apart, partly with the quicker settings, eV": -0.04, "the path's highest hop that moves the guest": {"in which": "the guest moves 2.74 Å", "its top over the lowest pair, eV": {"r²SCAN": 2.5, "PBEsol": 3.13, "RPBE": 2.66, "optB86b-vdW": 2.96}}, "directions": "That barrier is for travel within the (0 0 1) plane or any equivalent. A vacancy that goes further than 4.8 Å from the guest wasn't tried, and might open more directions at that barrier.", "migration barrier in all three dimensions (an upper bound), eV": {"r²SCAN": 2.59, "PBEsol": 3.13, "RPBE": 2.66, "optB86b-vdW": 2.96}, "agreement": "r²SCAN, PBEsol, RPBE and optB86b-vdW put the migration barrier from 2.50 to 2.90 eV, a spread of 16% of r²SCAN's value."}, "rates": {"about": "Each is log₁₀ of a rate in s⁻¹, as ν exp(−E/kT) with that functional's energy. ν is 5.4 THz, the frequency in a sine-shaped well of the limiting hop's r²SCAN height, length and mass. That leaves out the entropy and the number of equivalent hops, which can add two or more decades, and an error of 0.1 eV is 0.75 decades at 400 °C.", "one pair's passages over the highest saddle": {"100 °C": {"r²SCAN": -21.0, "PBEsol": -26.4, "RPBE": -22.4, "optB86b-vdW": -24.8}, "400 °C": {"r²SCAN": -5.9, "PBEsol": -8.9, "RPBE": -6.7, "optB86b-vdW": -8.1}, "800 °C": {"r²SCAN": 1.0, "PBEsol": -0.9, "RPBE": 0.5, "optB86b-vdW": -0.3}}}, "the lowest form, in r²SCAN": {"form": "The guest is on a site of V, 0.02 Å from its centre. Empty site: V (3.8 Å from the guest).", "guest's nearest atoms' distances, Å": {"N": [1.97, 2.03, 2.04, 2.04, 2.05, 2.05]}, "guest's Bader charge, e": 1.27, "guest's Bader volume, Å³": 8.1, "guest's moment, μB": 0.0, "relaxation volume, Å³": -3.4, "atoms around the guest (x y z from it, Å)": "N 1.29 -0.80 1.25; N -1.35 -0.77 -1.30; N 1.38 -0.76 -1.29; N -1.36 -0.77 1.31; N 0.01 1.58 -1.30; N 0.02 1.58 1.31; V 0.01 0.01 -2.63; V 0.03 -0.01 2.63; V 1.36 -2.34 0.00; V -1.36 -2.34 0.00; V -2.71 0.01 0.00; V 2.73 0.01 0.12; V -1.35 2.37 0.00; V 1.38 2.38 0.00; N 0.01 -3.13 -1.31; N 0.01 -3.14 1.32; N -2.72 1.59 -1.31; N -2.72 1.59 1.32; N 2.73 1.58 -1.30; N 2.73 1.68 1.27"}, "the highest saddle, in r²SCAN": {"on a hop in which": "the guest moves 2.74 Å", "guest's nearest atoms' distances, Å": {"N": [1.84, 1.84, 2.25, 2.25, 2.35, 2.35], "V": [2.25]}, "guest's Bader charge, e": 1.48, "guest's Bader volume, Å³": 8.7, "guest's moment, μB": 1.96, "relaxation volume, Å³": 1.0, "atoms around the guest (x y z from it, Å)": "N 0.07 -1.17 -1.42; N 0.07 -1.17 1.42; N -1.23 1.34 1.32; N -1.23 1.34 -1.32; V 0.08 2.25 0.00; N 1.39 1.35 1.33; N 1.39 1.35 -1.33; V 0.08 -2.70 0.00; V -1.30 -0.30 -2.57; V -1.30 -0.30 2.57; V 1.45 -0.30 -2.56; V 1.45 -0.30 2.56; N -2.72 -1.12 1.38; N -2.72 -1.12 -1.38; V -2.61 2.08 0.00; N 2.87 -1.12 1.37; N 2.87 -1.12 -1.37; V 0.08 2.10 2.63; V 0.08 2.10 -2.63; V 2.76 2.08 0.00"}, "path": {"about": "Energies here are r²SCAN's with the quicker settings, over form A, which is the lowest with the final ones. These hops can be repeated without end, and each round advances the guest by 2.36 Å along [1 -1 0] on average.", "forms": {"A": {"energy, eV": 0.0, "form": "The guest is on a site of V, 0.02 Å from its centre. Empty site: V (3.8 Å from the guest)."}, "B": {"energy, eV": 0.07, "form": "The guest is on a site of V, 0.03 Å from its centre. Empty site: V (2.7 Å from the guest)."}}, "hops": [{"from": "B", "to": "B", "in which": "the guest moves 2.74 Å", "top, eV": 2.46}, {"from": "B", "to": "B", "in which": "an atom of V moves 2.65 Å", "top, eV": 2.45}, {"from": "B", "to": "B", "in which": "an atom of V moves 2.67 Å", "top, eV": 2.22}]}, "run_times": ["r²SCAN relaxation of the perfect supercell, in our DFT code (128 atoms): 50 s on 16 vCPUs (AMD EPYC).", "r²SCAN single points at the full cutoff, on the fine mesh with a search for lower electronic states, and on the coarse mesh, in our DFT code, 2 runs (127 to 128 atoms): 379 to 614 s each on 32 vCPUs (AMD EPYC).", "single points in PBEsol, RPBE, optB86b-vdW, in our DFT code, 2 runs (127 to 128 atoms): 97 to 128 s each on 8 vCPUs (AMD EPYC).", "relaxations of a reference crystal or molecule in each functional, in our DFT code, 8 runs (1 to 2 atoms): 8 to 26 s each on 8 vCPUs (AMD EPYC).", "a search for forms and paths with the learned potential PET-OMat-S 1.0, which only proposes structures (127 atoms): 535 s on 8 vCPUs (AMD EPYC).", "a stretch of the search for the lowest path, which is many r²SCAN relaxations and elastic bands, in our DFT code (127 atoms): 463 s on one H100.", "r²SCAN single points at the full cutoff, on the fine mesh with a search for lower electronic states, and on the coarse mesh, in our DFT code, 9 runs (127 to 128 atoms): 30 to 123 s each on one H100.", "single points in PBEsol, RPBE, optB86b-vdW, in our DFT code, 2 runs (127 to 128 atoms): 10 to 242 s each on one H100.", "a search for single sites' forms with the learned potential PET-OMat-S 1.0, which only proposes structures, 2 runs (127 to 128 atoms): 65 to 734 s each on 4 vCPUs (AMD EPYC, Intel Xeon).", "r²SCAN relaxations of one site, in our DFT code, 2 runs (127 to 128 atoms): 66 to 295 s each on 8 vCPUs (AMD EPYC, AMD EPYC 9755)."]}